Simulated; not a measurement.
{"formula": "YNi3Al2", "space_group": "P6/mmm", "property": "orbital make-up of the electronic states", "method": {"name": "r²SCAN, with Löwdin's projections of the states", "program": "our DFT code", "known_error": "In our tests on 61 crystals, our DFT code and VASP agreed within 0.05 eV on a centre and 1 point on a share nine times in ten, but another choice of orbitals often changes a share by 10 to 60% of itself, and typically moves a centre by 0.1 eV, or by 0.3 for an early metal's d and 0.7 for a metal's p."}, "notes": ["Our DFT code projects the states on free atoms' orbitals, made orthogonal by Löwdin's method, and our own script averages over energy, so counts and shares are approximate.", "A shell's centre is the mean energy of the middle 80% of its filled states, over all its element's atoms, and its marks are the means around their 10% and 90% points. Its count includes its share of the bonds, so a formally empty shell has one too.", "Energies are from the Fermi level, and states are counted down to −12 eV, or −17 for Y 4d and Al 3p. A shell may have gaps between its marks, so its centre is a mean and needn't be a level. Weight in a distant band can pull a mark far out, and the centre too.", "Densities of states are of both spins, and are converged to about 5%, except beside narrow peaks and in dips. Those at the Fermi level are averaged over about 0.1 eV, so beside a steep edge they take in its tail.", "The rest of the states lies in shells that aren't named, such as most elements' outer s, or in no orbital, as between the atoms. Most metals' empty p shells aren't projected on, so their neighbours' counts and shares take in part of that weight.", "The d shell of Y is wide enough to take in part of the neighbours' states, so its weight in the filled states and at the Fermi level can be too high."], "caution": "The crystal's structure or ground state is in some doubt; see the notes after the results.", "values": {"filled_shells": {"Y 4d": {"electrons_per_atom": 2.2, "centre_eV": -2.54, "lower_mark_eV": -6.2, "upper_mark_eV": -0.4}, "Ni 3d": {"electrons_per_atom": 8.9, "centre_eV": -2.17, "lower_mark_eV": -3.5, "upper_mark_eV": -1.1}, "Al 3p": {"electrons_per_atom": 2.4, "centre_eV": -3.51, "lower_mark_eV": -6.7, "upper_mark_eV": -0.8}}, "states_at_the_fermi_level_per_eV_per_atom": 0.46, "mean_states_per_eV_per_atom_in_ranges_from_the_fermi_level": {"−1.5 to 0 eV": 0.88, "−0.3 to 0 eV": 0.41, "0 to 0.3 eV": 0.59, "0 to 1.5 eV": 0.55}, "shares_at_the_fermi_level_percent": {"Ni 3d": 42, "Al 3p": 24, "Y 4d": 19, "the rest": 15}, "states_at_the_fermi_level_per_eV_per_atom_of_its_element": {"Y 4d": 0.52, "Ni 3d": 0.39, "Al 3p": 0.33}}, "structure": {"cell": {"a": 5.198, "c": 3.758}, "sites": [["Y", "1a", 0, 0, 0], ["Ni", "3g", 0.5, 0, 0.5], ["Al", "2c", "1/3", "2/3", 0]], "relaxed_in": "r²SCAN", "starting_structure": "a calculated one from the Alexandria database"}, "ground_state": {"method": "r²SCAN", "program": "our DFT code", "energy_above_hull_meV_per_atom": 13, "magnetic_order": "none"}, "notes_on_the_results": {"notes": ["Within 1.5 eV of the Fermi level the density of states, per eV and atom and averaged over about 0.1 eV, is highest (2.69) at the lower end of that range. Within 1.5 eV of the Fermi level it is lowest (0.21) at the upper end of that range.", "The remaining notes are on the crystal's structure and ground state.", "The crystal lies 13 meV per atom above another structure of this formula, one built by analogy with a form of YNi₃Ga₂, in space group P6/mmm too but with its atoms arranged differently."]}, "run_times": {"this_property": ["Our DFT code, r²SCAN single point with density of states (6 atoms, 640 k-points, 4,050-point k-mesh for the density of states): 25 s on 4 vCPUs (AMD EPYC)."]}}